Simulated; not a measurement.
{"film": "amorphous In–Ga oxide (In:Ga = 1:2)", "defect": "one H in an oxygen vacancy", "method": "Plane-wave PAW DFT in VASP 6.6.1, with the potentials In_d, Ga_d_GW, Zn, O and H, at 450 eV, in a periodic amorphous cell of about 72 metal atoms, made self-consistent at the one k-point (¼, ¼, ¼). Each run begins with a rough one in PBEsol, which in a charged cell gives a BRMIX warning, as it starts from neutral atoms. Every run is a single point at a structure that r²SCAN relaxed in our DFT code, in a cell that a learned potential had quenched. A defect's structure is a minimum from a search about one site. It needn't be the lowest there, nor its charge the stable one. The cell has one defect for about 100 O, and a uniform background cancels any charge. Its O are matched to the perfect film's by the least movement, which also names any vacant site, and a distance from the defect is from the nearest of that site and its H. r²SCAN and LAK are meta-GGAs, and HSE06 is a screened hybrid. A shift is a core electron's binding energy, as XPS sees it, less its element's mean in the perfect cell. An initial-state shift has no hole, and is that of the depth of r²SCAN's 1s level, for the metals too. A shift with the hole comes from the cost in total energy of taking an electron from one atom's O 1s, In 3d, Ga 2p or Zn 2p shell and out of the cell, while the valence electrons relax, without spin, and the atoms and the other core electrons are held. That cost less the 1s level's depth is set against its mean over eight O, or two atoms of that metal, drawn at random from the perfect cell, and the difference is added to the initial-state shift. A defect's cell is aligned with the perfect one on the levels of the half of the atoms that lie furthest from the defect. The atoms described are any hydroxyl's O, the nearest metal to any H on metal and, where electrons are trapped, the nearby metal or pair of metals whose spheres gain most s electrons in r²SCAN. Beside an H, those must also match the metals that hold the electrons in our DFT code. If that leaves no O or no metal, the most changed one is added, which is that within 4 Å whose 1s level the defect moves most, up or down. In, Ga and Zn count as bonded to O within 2.65, 2.35 and 2.5 Å, and to H within 2.45, 2.2 and 2.25, and H to O within 1.3.", "film's_making": "The film is modelled by 8 cubic, periodic and stoichiometric cells of 180 atoms, with no surface and no hydrogen of their own. A learned potential cooled each from a melt, at 10 K/ps from 1,900 to 700 K, at no pressure. r²SCAN relaxed the cells to zero pressure, though a cube keeps a shear stress of about 1 GPa, and aged them: it put a vacancy (neutral, and +2) or a proton at each O, or a hydride beside each metal atom, relaxed, undid that and relaxed again, and kept any form that was over 0.04 eV lower with no O–O or metal–metal bond. A wider search can still find lower ones. A sputtered or ALD film isn't made so, and its structure may differ.", "known_errors": "An initial-state shift can have the wrong sign beside a defect: in our first 450 or so defects, r²SCAN's hole added 0.4 to 1.0 eV at a hydroxyl, and took 0.3 to 1.0 eV from a metal with trapped electrons, 0.2 ± 0.1 from a hydride's metal and 0.1 ± 0.2 from an O beside a vacancy. Beside a charged defect that was alone, with no free carriers, the shifts would be roughly 0.2 eV higher for each positive charge and lower for each negative one, which can be 100% of them, and that isn't added. The few drawn atoms leave the zero of the shifts with a hole unsure by about 0.04 eV, or 8% of a shift of 0.5 eV. In five defects' cells, a cutoff of 600 eV or four k-points moved r²SCAN's shifts by at most 0.01 eV, or 2% of their mean size. Between gases, such shifts were within about 5% of those of PySCF with all electrons, though each metal had only two or three gases. No larger cell was tried, and no second code has repeated a film.", "lab_check": "Against hydroxyls' measured O 1s shifts in eight crystalline hydroxides and oxyhydroxides, r²SCAN's were 14% (0.16 eV) off on average, mostly too small, which passes our bar of 25%. LAK's and HSE06's were 12% off. In amorphous InGaZnO₄, ZnGa₂O₄ and ZnAl₂O₄, seven separations of O 1s from a metal's line, less the same in that metal's own oxide, were 92% (0.23 eV) off in r²SCAN, which misses that bar, though the sources themselves scatter by 0.1 to 0.3 eV. The shifts of metal–metal bonds in GaSe and InSe had the right sign and were 33% too small, but are too few for a test. No shift at a vacancy or a hydride was checked.", "series": "XPS shifts: single H atoms in oxygen vacancies in amorphous In–Ga oxide (In:Ga = 1:2)", "cell": {"name": "cell 6, site 92", "atoms_with_no_defect": "In24 Ga48 O108", "side_Å": 13.07, "film's_density_g/cm³": 5.82}, "charge": "−1", "hydrogen_is": "H on metal", "metals_about_the_vacant_site_in_the_perfect_film": "Ga2", "atoms_within_4_Å_of_the_defect_or_described_below,_by_their_numbers_in_this_cell,_xyz_in_Å": "the vacant site: 0.50 1.13 0.08; H 179: 0.00 0.00 0.00; Ga 36: -0.65 1.48 0.77; Ga 32: 1.16 2.68 -0.39; In 19: -0.74 -1.03 -1.46; O 121: 2.60 1.60 -0.81; Ga 25: 2.47 -0.36 -0.67; O 174: -0.08 -2.08 1.53; O 116: 1.25 -0.58 -2.22; O 118: -1.46 0.40 2.13; O 175: -2.44 -1.17 -0.35; O 143: 2.65 -0.16 1.22; O 146: -2.13 1.96 -0.26; O 176: 0.71 2.79 -2.35; O 125: -1.09 0.78 -2.65; In 4: -2.12 -1.58 1.77; O 165: -0.47 2.71 2.68; O 115: 2.45 2.67 2.08; In 18: 1.46 -1.20 2.62; O 153: -0.06 -3.11 -1.30; O 139: 2.52 -2.27 -0.56; In 17: -1.56 2.88 -2.20; Ga 33: 1.18 2.39 3.40; O 88: 1.80 4.49 -0.21; Ga 71: 3.60 1.24 1.95; In 12: 0.93 1.01 -3.54; O 94: 1.30 0.56 3.76", "about_this_form": ["Its H is bonded as at charge +1, and metals nearby trap the two further electrons. Except in Ga-rich films with no In, such forms nearly always lie over their site's form at +1 in HSE06, even with the Fermi level at the conduction edge."], "atoms": [{"line": "O 1s of atom 118", "is": "the most changed O within 4 Å", "neighbours_(and_how_many_O_each_metal_has)": "Ga at 1.85 Å (5 O), Ga at 1.91 Å (3 O), In at 2.12 Å (6 O)", "from_the_defect_Å": 2.61, "in_the_perfect_film": "Ga at 1.82 Å (4 O), Ga at 1.83 Å (4 O), In at 2.12 Å (6 O)", "moved_from_there_Å": 0.26, "initial-state_shift_in_r²SCAN_eV": -0.33, "of_which_the_change_from_the_perfect_film_eV": -0.34, "shift_with_the_hole_eV": {"r²SCAN": -0.46, "LAK": -0.47, "HSE06": -0.48}}, {"line": "Ga 2p of atom 36", "is": "a metal with a share of the trapped electrons", "neighbours": "O at 1.86, 1.91 and 2.28 Å; H at 1.79 Å; nearest metal Ga at 2.47 Å", "from_the_defect_Å": 1.38, "in_the_perfect_film": "O at 1.79, 1.81, 1.82 and 1.93 Å; nearest metal Ga at 2.98 Å", "moved_from_there_Å": 0.42, "s_electrons_gained_in_r²SCAN": 0.06, "initial-state_shift_in_r²SCAN_eV": -0.04, "of_which_the_change_from_the_perfect_film_eV": 0.35, "shift_with_the_hole_eV": {"r²SCAN": -0.6, "LAK": -0.64, "HSE06": -0.61}}, {"line": "Ga 2p of atom 32", "is": "a metal with a share of the trapped electrons", "neighbours": "O at 1.85, 1.93 and 2.02 Å; nearest metal Ga at 2.47 Å", "from_the_defect_Å": 1.75, "in_the_perfect_film": "O at 1.81, 1.83, 1.86 and 1.92 Å; nearest metal Ga at 3.06 Å", "moved_from_there_Å": 0.28, "s_electrons_gained_in_r²SCAN": 0.13, "initial-state_shift_in_r²SCAN_eV": -0.04, "of_which_the_change_from_the_perfect_film_eV": -0.18, "shift_with_the_hole_eV": {"r²SCAN": -0.52, "LAK": -0.54, "HSE06": -0.55}}], "other_atoms_within_4_Å": {"columns": "the atom (and its neighbours), its distance from the defect in Å, its initial-state shift in r²SCAN, and the change in that from the perfect film, in eV", "rows": ["In 19 (5 O and 1 H, was 5 O) 1.94 0.05 -0.37", "O 121 (Ga3) 2.33 -0.20 -0.01", "Ga 25 (5 O) 2.59 -0.12 -0.03", "O 174 (In3) 2.59 -0.61 -0.18", "O 116 (In3Ga) 2.61 0.35 -0.23", "O 175 (In2Ga) 2.72 -0.25 -0.28", "O 143 (InGa2) 2.75 0.14 0.08", "O 146 (In2Ga) 2.77 -0.53 -0.19", "O 176 (In2Ga2) 2.96 0.31 -0.33", "O 125 (In3Ga) 2.97 -0.28 -0.13", "In 4 (6 O) 3.18 -0.65 -0.06", "O 165 (Ga4, was Ga3) 3.19 -0.09 -0.24", "O 115 (InGa2) 3.19 0.49 0.02", "In 18 (6 O) 3.23 -0.17 0.06", "O 153 (In4) 3.37 -0.01 -0.11", "O 139 (In2Ga) 3.44 -0.56 0.07", "In 17 (7 O) 3.54 -0.25 -0.14", "Ga 33 (4 O) 3.61 -0.02 -0.16", "O 88 (InGa3) 3.62 0.55 -0.16", "Ga 71 (4 O) 3.63 0.43 0.08", "In 12 (5 O) 3.66 0.46 -0.17", "O 94 (In2Ga) 3.81 -0.23 -0.06"]}, "initial-state_shifts_in_r²SCAN_of_the_cell's_107_O": {"mean_change_from_the_perfect_film_of_the_15_within_4_Å_eV": -0.14, "greatest_eV": {"here": 0.97, "at_the_same_sites_in_the_perfect_film": 0.96}, "number_over_+0.8_eV": {"here": 1, "at_the_same_sites_in_the_perfect_film": 2}}, "rough_addition_to_the_shifts_beside_the_defect_if_it_were_alone,_with_no_background_or_free_carriers,_as_a_point_charge_in_the_film's_calculated_static_permittivity_eV": -0.2, "mean_seconds_for_one_hole_on_16_vCPUs,_with_the_last_two_starting_from_r²SCAN's_orbitals": {"the start in PBEsol": 323, "r²SCAN": 492, "LAK": 652, "HSE06": 3580}, "run_times": ["r²SCAN ground state, with core levels and field gradients, in VASP, 2 runs (180 atoms): 742 to 861 s each on 16 vCPUs (AMD EPYC, Intel Xeon).", "single points with a core hole in r²SCAN, then LAK, then HSE06, in VASP, 3 runs (180 atoms): 4,162 to 5,949 s each on 16 vCPUs (AMD EPYC).", "LAK ground state, with core levels and field gradients, in VASP (180 atoms): 746 s on 16 vCPUs (Intel Xeon).", "HSE06 ground state, with core levels and field gradients, in VASP (180 atoms): 3,029 s on 16 vCPUs (Intel Xeon)."]}